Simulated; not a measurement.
{"formula": "C14H15NOS", "space_group": "Pc", "property": "spin–orbit splittings at the band edges", "method": {"name": "r²SCAN with spin–orbit coupling", "program": "dft", "known_error": "In our tests on 11 semiconductors with no atom heavier than tellurium, r²SCAN's split-off energies were typically 5% under the measured ones (in Carrier and Wei, arXiv:cond-mat/0403409), while its gaps are usually too narrow, and its spin splittings have had only one test against measurement (Sakano et al., arXiv:1205.3005)."}, "notes": ["The bands, and so the gap, were made self-consistent with spin–orbit coupling, with no atom moved.", "Coordinates of k are in the reciprocal axes of the conventional cell.", "The remaining notes are on the crystal's structure and ground state.", "In a crystal of molecules, the gap in r²SCAN+rVV10 was typically 35 to 45% narrower than by G₀W₀ in our tests."], "structure": {"cell": {"a": 12.583, "b": 5.703, "c": 8.365, "beta": 90.42}, "sites": [["C", "2a", 0, 0.028, 0], ["C", "2a", 0.0378, 0.3488, 0.6521], ["C", "2a", 0.0693, 0.125, 0.6039], ["C", "2a", 0.103, 0.486, 0.7486], ["C", "2a", 0.1692, 0.0461, 0.6534], ["C", "2a", 0.2022, 0.4035, 0.7993], ["C", "2a", 0.2352, 0.182, 0.7496], ["C", "2a", 0.4813, 0.2572, 0.1112], ["C", "2a", 0.52, 0.0857, 0.0073], ["C", "2a", 0.5481, 0.4357, 0.1658], ["C", "2a", 0.6244, 0.095, 0.9563], ["C", "2a", 0.6528, 0.4434, 0.1144], ["C", "2a", 0.6918, 0.2744, 0.0092], ["C", "2a", 0.8915, 0.0855, 0.0704], ["H", "2a", 0.0426, 0.1904, 0.9746], ["H", "2a", 0.0766, 0.3423, 0.2872], ["H", "2a", 0.1968, 0.1241, 0.1142], ["H", "2a", 0.2333, 0.3228, 0.4475], ["H", "2a", 0.313, 0.1167, 0.7847], ["H", "2a", 0.3117, 0.4476, 0.9751], ["H", "2a", 0.356, 0.3373, 0.2462], ["H", "2a", 0.4671, 0.0531, 0.4674], ["H", "2a", 0.5183, 0.4311, 0.7468], ["H", "2a", 0.6539, 0.0366, 0.374], ["H", "2a", 0.7047, 0.4166, 0.6554], ["H", "2a", 0.8423, 0.0712, 0.5816], ["H", "2a", 0.8983, 0.1665, 0.1885], ["H", "2a", 0.9609, 0.4165, 0.6144], ["H", "2a", 0.9864, 0.0562, 0.3842], ["O", "2a", 0.3771, 0.2445, 0.1498], ["N", "2a", 0.2716, 0.4561, 0.3916], ["S", "2a", 0.8235, 0.2914, 0.9365]], "relaxed_in": "r²SCAN+rVV10", "starting_structure": "a measured one from the Crystallography Open Database"}, "values": {"r²SCAN_gap_without_the_coupling_eV": 3.66, "r²SCAN_gap_with_the_coupling_eV": 3.66, "valence_top_at": "zone-boundary point k = (0.5, 0.5, 0)", "conduction_bottom_at": "zone-boundary point k = (0.5, 0, 0)", "valence_spin_splitting_meV": 0, "valence_spin_splitting_coefficient_α_eV_Å": "under 0.05", "conduction_spin_splitting_meV": 0, "conduction_spin_splitting_coefficient_α_eV_Å": "under 0.05"}, "ground_state": {"method": "r²SCAN+rVV10", "program": "dft", "energy_above_hull_meV_per_atom": 151, "magnetic_order": "none"}, "notes_on_the_results": {"notes": ["Without the coupling, neither edge is a threefold level that lies clear of the other bands, so no split-off energy is given.", "Spins at the valence edge: the band's two branches lie within 1 meV of each other. Near the zone-boundary point k = (0.5, 0.5, 0) they have no splitting that is linear in k, or one with a coefficient under 0.05 eV Å.", "Spins at the conduction edge: the band's two branches lie within 1 meV of each other. Near the zone-boundary point k = (0.5, 0, 0) they have no splitting that is linear in k, or one with a coefficient under 0.05 eV Å.", "The remaining notes are on the crystal's structure and ground state.", "Its volume ends 5% smaller than in the measured structure from which it began. The calculation leaves out thermal and zero-point expansion."]}, "run_times": {"this_property": ["r²SCAN single point, 2 runs (64 atoms): 6 s (18 k-points) and 27 s (80 k-points) on 16 vCPUs.", "r²SCAN single point with band energies, 2 runs (64 atoms, 18 k-points): 16 s (bands at 33 k-points) and 32 s (bands at 55 k-points) on 16 vCPUs.", "r²SCAN+SOC single point with band energies (64 atoms, 18 k-points, with a search for the band edges over many further k-points): 1.7 min on 16 vCPUs (AMD EPYC).", "Together these used 49 vCPU-minutes."]}}